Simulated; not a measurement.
{"formula": "Sc13Ag2", "space_group": "P-1", "property": "Bader charges", "method": {"name": "r²SCAN, with Bader's analysis of the density", "program": "our DFT code", "known_error": "In our tests on over 100 crystals, our DFT code's and VASP's mean charges of an element differed by 0.01 e in the median, and by about 0.3 e at most, in perchlorates, where our DFT code's match a calculation with all the electrons."}, "notes": ["Sites are numbered by element in the order of the structure's list, and are given only where an element's atoms differ by 0.05 e or more.", "A Bader charge is not an oxidation state: in a salt it's usually smaller, and in an alloy it also counts how the atoms share the space.", "Our own script averages the atoms' charges, and gives any maximum of the density on a bond between two like atoms of a non-metal or metalloid to those atoms.", "Electrons between the atoms, as in an electride, count as an atom's unless the density has a maximum there.", "The remaining notes are on the crystal's structure and ground state.", "r²SCAN can give a metal moments that are too large, or that the real one lacks, and can choose the wrong order."], "caution": "The crystal's structure or ground state is in some doubt; see the notes after the results.", "values": {"mean_charges_e": {"Sc": 0.47, "Ag": -2.54}, "charges_of_unlike_sites_e": {"Sc1": 0.34, "Sc2": 0.5, "Sc3": 0.21, "Sc4": 0.67, "Sc5": 0.14, "Sc6": 0.75, "Sc7": 0.58}, "mean_basin_volumes_Å3": {"Sc": 21.0, "Ag": 37.2}, "electrons_outside_the_atoms_per_formula_unit": 0.99}, "structure": {"cell": {"a": 6.144, "b": 8.097, "c": 7.939, "alpha": 66.16, "beta": 82.75, "gamma": 79.45}, "sites": [["Sc", "1a", 0, 0, 0], ["Sc", "2i", 0.1126, 0.7388, 0.4788], ["Sc", "2i", 0.1994, 0.1518, 0.2293], ["Sc", "2i", 0.2479, 0.577, 0.9488], ["Sc", "2i", 0.3142, 0.9694, 0.6594], ["Sc", "2i", 0.3787, 0.3888, 0.4083], ["Sc", "2i", 0.4957, 0.7903, 0.1464], ["Ag", "2i", 0.064, 0.3807, 0.7705]], "relaxed_in": "r²SCAN", "starting_structure": "a calculated one from the Alexandria database"}, "ground_state": {"method": "r²SCAN", "program": "our DFT code", "energy_above_hull_meV_per_atom": 69, "magnetic_order": "ferromagnetic", "kind_of_order_is_decided_in_this_method": false}, "notes_on_the_results": {"notes": ["The density has maxima away from the nuclei, whose 0.99 electrons per formula unit belong to no atom.", "The basins leave out 2% of the cell, where the density is under 0.001 electrons per bohr³ or belongs to no atom.", "The remaining notes are on the crystal's structure and ground state.", "The magnetic order is undecided, since the lowest states are too close to rank with confidence."]}, "run_times": {"this_property": ["Our DFT code, r²SCAN single point with Bader charges (15 atoms, 280 k-points, spin-polarised): 3.2 min on 16 vCPUs (AMD EPYC)."]}}